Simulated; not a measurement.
{"material": "amorphous C₃₈H₃₃Si₂₉ at 2.379 g/cm³", "nominal_atomic_percent": {"C": 38.0, "H": 33.0, "Si": 29.0}, "how_its_cells_were_made": "Learned potentials (NEPs) cooled 6 melts of about 128 atoms (starting temperature 3400 to 4000 K) at 7.5 to 32 K/ps, at the stated density. Of several coolings of each, the amorphous one of lowest energy was annealed by the learned potential PET-MAD. The amorphous ones were 6 from the NEP fitted to PBEsol. VASP, in r²SCAN+rVV10 without spin, then relaxed each glass's atoms at 0 K. Springs hindered gas molecules from forming while it was hot. The density is an input. So fast a quench leaves far more dangling bonds than a real film has, and the composition may really crystallise or unmix.", "cell": "Number 3 of 6. One cell's values scatter about the glass's.", "atoms_in_the_cell": {"C": 50, "H": 44, "Si": 38}, "structure": {"method": "A learned potential's quench, last relaxed in r²SCAN+rVV10 by our DFT code.", "cubic_cell_side_angstrom": 10.612, "positions_angstrom": {"C": [[7.57, 7.91, 2.27], [1.29, 6.3, 5.29], [3.09, 8.11, 3.48], [6.76, 0.76, 5.64], [1.83, 8.62, 6.79], [3.03, 2.87, 2.72], [5.5, 6.14, 2.57], [9.33, 7.45, 0.07], [1.79, 1.03, 7.31], [0.83, 1.54, 4.19], [1.16, 9.34, 5.55], [0.62, 6.28, 8.83], [8.0, 6.51, 8.25], [7.2, 2.87, 7.67], [2.77, 3.93, 7.43], [7.83, 6.35, 4.8], [5.19, 3.5, 1.08], [9.41, 3.7, 5.24], [7.65, 9.25, 1.92], [10.53, 3.0, 8.87], [10.52, 6.64, 5.89], [7.6, 10.57, 8.55], [8.56, 1.37, 3.46], [7.68, 9.52, 0.45], [3.12, 6.87, 0.36], [0.11, 8.12, 0.37], [6.49, 3.57, 4.13], [8.88, 9.24, 4.79], [4.69, 8.95, 1.53], [10.12, 8.95, 7.96], [2.41, 9.62, 9.64], [4.99, 0.64, 10.49], [3.58, 0.33, 4.74], [0.14, 7.57, 3.02], [7.79, 1.95, 0.54], [9.57, 0.99, 6.51], [7.06, 8.54, 6.9], [5.91, 8.85, 4.23], [2.49, 2.14, 10.13], [3.62, 4.06, 3.51], [5.43, 5.9, 6.61], [5.39, 8.41, 9.3], [10.31, 0.57, 9.73], [0.4, 8.57, 1.84], [0.18, 2.31, 1.6], [8.11, 8.29, 10.26], [10.37, 9.92, 2.11], [2.56, 0.32, 1.88], [8.64, 4.32, 2.41], [5.63, 1.0, 2.72]], "H": [[5.75, 0.8, 6.03], [4.18, 8.52, 6.04], [9.21, 4.8, 10.12], [1.79, 4.13, 7.01], [9.14, 6.86, 0.97], [0.36, 6.54, 2.69], [0.86, 4.37, 3.37], [6.16, 2.71, 7.98], [9.56, 4.86, 2.15], [9.2, 3.81, 6.3], [10.35, 4.24, 5.07], [3.84, 10.03, 7.36], [2.71, 8.06, 6.5], [3.16, 7.25, 8.39], [9.46, 3.13, 9.01], [2.07, 6.07, 6.02], [3.03, 4.97, 3.35], [3.07, 4.77, 8.06], [6.08, 6.17, 1.63], [6.21, 6.0, 10.4], [7.71, 3.39, 8.48], [7.8, 2.82, 10.48], [5.67, 4.12, 0.31], [3.6, 3.87, 4.59], [0.74, 5.52, 0.81], [1.11, 5.4, 8.43], [5.91, 3.72, 5.05], [7.69, 7.2, 1.47], [5.48, 4.84, 6.84], [5.15, 1.03, 9.48], [3.54, 5.91, 0.03], [7.17, 3.55, 6.82], [9.98, 10.29, 1.16], [5.21, 0.01, 7.55], [0.33, 3.92, 8.5], [9.96, 5.77, 6.22], [4.81, 6.37, 7.38], [4.25, 0.86, 5.42], [7.88, 4.71, 1.72], [4.9, 6.02, 5.66], [3.47, 3.91, 6.59], [4.29, 1.87, 8.05], [2.6, 4.54, 0.75], [1.26, 5.47, 4.59]], "Si": [[1.85, 0.53, 5.41], [0.43, 9.47, 9.63], [9.74, 1.89, 4.88], [3.75, 1.16, 3.06], [5.88, 9.77, 2.67], [7.14, 6.7, 6.63], [1.24, 6.66, 10.59], [2.61, 9.14, 2.01], [9.4, 7.44, 4.52], [1.49, 7.87, 4.32], [4.11, 7.27, 2.02], [2.87, 2.26, 8.25], [3.32, 3.26, 0.87], [8.89, 10.16, 3.19], [10.03, 9.79, 6.2], [6.09, 9.59, 8.04], [8.36, 8.71, 8.32], [7.81, 1.17, 7.14], [6.82, 1.71, 4.03], [6.78, 7.11, 9.57], [0.05, 1.37, 7.96], [0.48, 7.52, 7.44], [7.14, 9.54, 5.4], [5.68, 9.55, 0.09], [0.83, 0.75, 2.44], [2.48, 9.99, 7.83], [3.11, 0.47, 0.06], [5.32, 4.31, 2.83], [1.23, 2.99, 3.03], [6.61, 7.2, 3.67], [4.15, 9.09, 4.69], [0.59, 2.13, 10.4], [5.95, 1.78, 1.03], [8.37, 0.44, 10.13], [9.4, 6.05, 9.34], [8.1, 4.55, 4.2], [8.94, 2.48, 1.97], [3.56, 8.05, 9.57]]}}, "density": {"method": "It's an input.", "g_per_cm3": 2.38}, "pressure": {"method": "The static pressure at that density, in r²SCAN+rVV10 by our DFT code.", "known_error": "It was within 1.5 GPa of VASP's in 19 films. It depends on the quench, and isn't a prediction of a deposited film's stress.", "gpa": 2.4}, "thermal_conductivity": {"method": "Calculated by the harmonic theory of Allen and Feldman, in r²SCAN+rVV10 without spin, by our plane-wave PAW DFT code. That relaxed the cell's atoms again at its volume, to 0.003 eV/Å, and found its force constants by perturbation theory, at 500 eV and the k-point (¼, ¼, ¼). They were interpolated to 4×4×4 wavevectors, with the long-ranged forces of the Born charges. A mode's diffusivity sums its couplings to the others by the heat flux, and we gave that sum's delta function a Gaussian's standard deviation of 1.8 meV, which is four spacings of the lower half of the modes. The modes have Bose–Einstein statistics, and the structure is frozen at every temperature. Anharmonicity, the long free paths of sound waves, any electrons' heat and a film's interfaces are left out.", "known_error": "It failed its check, and can read far too low. For 17 films of silicon nitride, silicon and carbon at room temperature, it gave a median 0.7 of the measured value, and 0.4 to 1.0 for eight in ten. It told them apart no better than one constant does. Hydrogenated silicon came out at a third of the measured value, and a bulk diamond-like carbon at under a tenth. Three carbon films read 0.8 to 1.5 at room temperature, and 0.4 to 0.9 at 100 K.", "cautions": ["Some of these results are doubtful; see the notes after them."], "at_300_k_w_per_m_k": 0.972, "along_x_y_and_z_at_300_k_w_per_m_k": [1.13, 0.681, 1.11], "by_temperature_w_per_m_k": {"100 K": 0.391, "150 K": 0.605, "200 K": 0.765, "250 K": 0.883, "300 K": 0.972, "400 K": 1.09, "500 K": 1.16, "600 K": 1.21}, "notes_on_the_results": {"cautions": ["In this cell, halving or doubling the Gaussian changes the value at 100 K by 19%."]}}, "dielectric_response": {"method": "Perturbation theory in r²SCAN+rVV10 by our DFT code, on a shifted 2×2×2 mesh, with the ions' part from the harmonic modes at Γ. One soft mode can dominate that part in a cell.", "known_error": "These weren't checked against measurements, and defect levels in a quenched cell's gap can inflate them. In 16 cells the electronic constant was a median 7% above that of a method in VASP, and the static one 11%.", "electronic_dielectric_constant": 5.47, "static_dielectric_constant": 7.79, "mean_born_charges_e": {"C": -1.79, "H": -0.09, "Si": 2.46}}, "run_times": ["r²SCAN+rVV10 relaxation, perturbation theory with a field and Allen–Feldman sums in our DFT code (132 atoms): 466 s on 16 vCPUs (AMD EPYC)."]}